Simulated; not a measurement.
{"formula": "C8H20AuClN4O2", "space_group": "C2/c", "property": "band gap", "method": {"name": "HSE06, without phonons or spin–orbit coupling, but for the values that name the coupling", "program": "dft", "known_error": "In our tests on crystals of molecules or rare-gas atoms, HSE06's gap was 2 to 4.6 eV narrower than our G₀W₀'s and 3.8 narrower than one measured band gap, though 0.3 above one edge of absorption."}, "notes": ["HSE06's band edges were sought on its k-mesh, at points where the ground state's bands lie at or near their edges, and where its own levels pointed to a narrower gap. So a place that symmetry doesn't fix is usually taken from those bands, and is only rough.", "The change that spin–orbit coupling makes to the gap is from HSE06 made self-consistent with it.", "Coordinates of k are in the reciprocal axes of the conventional cell."], "structure": {"cell": {"a": 12.47, "b": 6.729, "c": 15.918, "beta": 108.31}, "sites": [["N", "8f", 0.113, 0.3479, 0.453], ["N", "8f", 0.1207, 0.3555, 0.597], ["H", "8f", 0.0202, 0.2028, 0.6582], ["H", "8f", 0.0779, 0.2896, 0.3915], ["H", "8f", 0.0942, 0.41, 0.7171], ["H", "8f", 0.1256, 0.0056, 0.8031], ["H", "8f", 0.1307, 0.3471, 0.9847], ["H", "8f", 0.1768, 0.4707, 0.6081], ["H", "8f", 0.1742, 0.4219, 0.8938], ["H", "8f", 0.1938, 0.0098, 0.6894], ["H", "8f", 0.2222, 0.2824, 0.2618], ["H", "8f", 0.26, 0.4777, 1.0032], ["Au", "4a", 0, 0, 0], ["C", "8f", 0.0855, 0.2642, 0.5191], ["C", "8f", 0.1007, 0.2822, 0.6765], ["C", "8f", 0.1729, 0.4651, 0.9594], ["C", "8f", 0.1961, 0.1459, 0.7282], ["O", "8f", 0.1878, 0.1011, 0.8132], ["Cl", "4e", 0, 0.2119, 0.25]], "relaxed_in": "r²SCAN+rVV10", "starting_structure": "a measured one from the Crystallography Open Database"}, "values": {"band_gap_eV": 4.84, "gap_type": "indirect", "valence_top_at": "zone-boundary point k = (1, 0, 0)", "conduction_bottom_at": "near k = (0, 0.62, 0)", "least_direct_gap_eV": 4.89, "least_direct_gap_at": "zone-boundary point k = (0.5, 0.5, −0.5)", "band_gap_with_spin_orbit_eV": 4.76, "least_direct_gap_with_spin_orbit_eV": 4.81}, "ground_state": {"method": "r²SCAN+rVV10", "program": "dft", "energy_above_hull_meV_per_atom": 162, "band_gap_eV": 3.88, "band_gap_with_spin_orbit_eV": 3.82, "magnetic_order": "none"}, "run_times": {"this_property": ["HSE06 single point with band energies, 2 runs (72 atoms, 9 k-points): 57 s (bands at 8 k-points) and 80 s (bands at 3 k-points) on 16 vCPUs (Intel Xeon).", "HSE06+SOC single point with band energies (72 atoms, 9 k-points, bands at 3 k-points): 5.0 min on 32 vCPUs (Intel Xeon).", "Together these used 3.2 vCPU-hours."]}}